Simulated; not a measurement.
{"formula": "HfPdAl", "space_group": "Pnma", "property": "optical response and colour of a metal", "method": {"name": "r²SCAN", "program": "dft", "known_error": "In our tests on 21 metals, its reflectance near 633 nm missed the measured one by 4 percentage points in the median, but by 19 to 28 in copper, TiN and AuAl₂, and in an earlier test by 38 in VN."}, "notes": ["The spectrum is that of independent particles, without local fields or spin–orbit coupling. The free electrons' damping isn't calculated, but taken as 0.1 eV. The transitions between bands are smeared by 0.1 eV, and their lifetimes, which would smooth peaks and dips, are left out.", "A reflectance is a flat surface's at normal incidence, and the colour is that of its mirror reflection in daylight. They and ε are means over polarisations. The film is free-standing and has that mean ε, and the sunlight is AM1.5G. The sphere is far smaller than the wavelength, and a value for a range is a mean over photon energy.", "The lowest plasmon is taken as the first energy at which ε₁ rises through zero with an ε₂ under 2, or under 5 if that zero is sharp. The strongest peak of energy loss can lie far higher. Over 8 eV ε₁ often grazes zero, so the plasmon can be many eV wide, and another zero could have counted. Its energy hasn't been tested against measurement."], "caution": "The crystal's structure or ground state is in some doubt; see the notes after the results.", "structure": {"cell": {"a": 6.659, "b": 4.2, "c": 7.439}, "sites": [["Hf", "4c", 0.0124, 0.25, 0.186], ["Pd", "4c", 0.2676, 0.25, 0.898], ["Al", "4c", 0.1562, 0.25, 0.5714]], "relaxed_in": "r²SCAN", "starting_structure": "a calculated one from the Open Quantum Materials Database"}, "values": {"unscreened_plasma_energy_of_free_electrons_eV": 3.6, "least_unscreened_plasma_energy_over_polarisations_eV": 2.83, "polarisation_of_plasmon_and_onset": "along b", "lowest_plasmon_eV": 16.0, "interband_onset_eV": null, "reflectance_percent": {"450 nm": 48, "550 nm": 49, "633 nm": 56, "650 nm": 57}, "permittivity_at_633_nm": {"ε1": -3.8, "ε2": 17}, "interband_ε2": {"0.5 eV": 62, "0.75 eV": 45, "1 eV": 45, "1.25 eV": 28, "1.5 eV": 21, "2 eV": 16, "3 eV": 9.1, "5 eV": 9.3}, "plasmonic_quality_−ε1/ε2_at_633_nm": 0.22, "colour_CIELAB": {"L*": 76, "a*": 4, "b*": 3, "C*": 5}, "sunlight_absorbed_by_an_opaque_piece_percent": 41, "daylight_through_a_10_nm_film_percent": 29, "width_of_hyperbolic_range_eV": 0.0, "absorption_of_a_small_sphere_in_water_um2_per_um3": {"400 to 700 nm": 20, "700 to 1350 nm": 5.4}, "mean_interband_ε2_from_800_to_2500_nm": 39}, "ground_state": {"method": "r²SCAN", "program": "dft", "energy_above_hull_meV_per_atom": 50, "magnetic_order": "none"}, "notes_on_the_results": {"notes": ["The free electrons' plasma energy is 3.60 eV (3.1 along a, 4.6 along b and 2.8 along c). The plasmon is given for light polarised along b, where the crystal conducts best. That polarisation's ε₁ first rises through zero at 2.15 eV, but with an ε₂ of 8.3 that is too damped to count as a plasmon. The lowest zero that is sharp, or has little loss, is the plasmon at 16.00 eV.", "Up to 8 eV, the mean ε₂ of the transitions between bands has a local peak of 9.8 at 6.2 eV. For light polarised along b, the ε₂ of the transitions between bands is already over 1 at 0.3 eV, the lowest energy that is looked at, so no onset is given. A clear window, in which it stays under 1 just above the plasmon, is looked for only where the plasmon lies under 5 eV.", "At 633 nm, by axis, ε is −5.4 + 11i along a, −3.4 + 11i along b and −2.7 + 30i along c. Depending on the polarisation, it reflects 56% along a, 51% along b and 62% along c, a contrast of 10 points by the unrounded values.", "The absorption of a small sphere of it in water has no strong, clear peak between 0.5 and 5 eV, but rises to 45 μm² per μm³ by 5 eV. The sphere's plasmon needs ε₁ near −3.5 and a small ε₂.", "From 2.16 eV to 3.85 eV, ε₁ is negative for one polarisation and positive for another, and that is the widest of several such stretches. But to count as hyperbolic it has to be larger in size than ε₂ in both, and no such range is 0.05 eV wide. Within that stretch it comes nearest at 2.40 eV, where ε is −0.83 + 9.3i along a, 4.4 + 10i along b and −9.4 + 19i along c.", "The remaining notes are on the crystal's structure and ground state.", "The crystal lies 50 meV per atom above another structure of this formula, one built by analogy with a form of HfPtAl, in space group P-62c."]}, "run_times": {"this_property": ["r²SCAN single point with independent-particle optics (12 atoms, 300 k-points, 150-point k-mesh for the optics, 198 bands, k·p interpolation between the k-points): 4.7 min on 4 vCPUs (Intel Xeon)."]}}